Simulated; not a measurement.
{"formula": "InCrS3", "space_group": "P2_1/m", "property": "refractive index and optical absorption", "method": {"name": "r²SCAN+rVV10 by independent particles, moved to HSE06's gap, without excitons, local fields, phonons or spin–orbit coupling", "program": "dft", "known_error": "We have no test on magnets, and in our tests on 54 other crystals with direct gaps over 1.2 eV, it missed the refractive index measured below the gap by 3% on average."}, "notes": ["In a magnet one shift for all transitions is crude, and those within an ion's own shell, which colour many such crystals, are missing. Local fields would lower the index and the absorption most for light polarised perpendicular to its layers. In our tests on four layered semiconductors, that index less the one within the layers was 0.2 to 0.6 too high, so a large birefringence may be half the real one, and a small one many times too small or of the wrong sign.", "Spin–orbit coupling, which is left out, may change the gap and this spectrum.", "HSE06 can open a false gap in a magnetic chalcogenide, pnictide or intermetallic compound of V, Cr, Fe, Co or Ni that is really a metal, or make a real gap far too wide: in one of our tests three times the measured one.", "The onsets share the error of HSE06's gap. In our tests on 44 magnetic insulators of 3d metals, HSE06 missed the measured gap, mostly an edge of absorption, by 0.7 eV on average, and was usually too wide.", "The remaining notes are on the crystal's structure and ground state.", "Without a U, the gap in r²SCAN+rVV10 of a compound with moments on an open d shell can be several times too narrow.", "r²SCAN+rVV10 can choose the wrong magnetic order, or give one to a crystal that really has none."], "caution": "The crystal's structure or ground state is in some doubt; see the notes after the results.", "structure": {"cell": {"a": 6.442, "b": 3.627, "c": 8.591, "beta": 90.7}, "sites": [["In", "2e", 0.0959, 0.25, 0.2317], ["Cr", "2e", 0.4165, 0.25, 0.8382], ["S", "2e", 0.1208, 0.25, 0.6659], ["S", "2e", 0.4585, 0.25, 0.3177], ["S", "2e", 0.7327, 0.25, -0.0015]], "relaxed_in": "r²SCAN+rVV10", "starting_structure": "a calculated one from the Alexandria database"}, "values": {"refractive_index_at_long_wavelengths": 2.86, "electronic_permittivity": 8.18, "refractive_index_at_589_nm": 3.3, "refractive_index_at_589_nm_by_polarisation": {"at 30° from c": 3.1, "at 30° from a": 3.35, "along b": 3.43}, "birefringence_at_long_wavelengths": 0.207, "birefringence_at_589_nm": 0.331, "abbe_number": null, "onset_of_direct_absorption_at_1_per_μm_eV": 2.22, "onset_above_band_gap_eV": 0.57, "onset_of_direct_absorption_at_10_per_μm_eV": 2.75, "direct_absorption_at_589_nm_per_μm": 0, "efficiency_of_an_ideal_solar_cell_0.5_μm_thick_by_direct_absorption_percent": 12.5}, "ground_state": {"method": "r²SCAN+rVV10", "program": "dft", "energy_above_hull_meV_per_atom": 71, "magnetic_order": "antiferromagnetic"}, "notes_on_the_results": {"notes": ["Every transition is moved up by 0.74 eV, which makes the least direct gap 2.21 eV, as in HSE06. The band gap in HSE06 is 1.64 eV, and without phonons nothing is absorbed between the two.", "The transition across r²SCAN+rVV10's least direct gap is weak: its Kane energy 2|p|²/m is 0.48 eV, as a mean over polarisations. The first transition at that point whose mean Kane energy is 1 eV or more lies 1.55 eV higher.", "Some polarisation reaches 1 per μm at 2.21 eV, and at 2.43 eV all of them do, a spread of 0.22 eV. The first polarisation lies at 28° from c and the last at 34° from a, 85° apart.", "Up to 9 eV, the mean ε₂, smoothed by 0.1 eV, has a peak of 11 at 4.3 eV.", "The mean index rises by 0.2668 from 656 to 486 nm, for an Abbe number of 8.6, which doesn't count, since the crystal absorbs at or near those wavelengths.", "Sunlight (AM1.5G) offers 24.3 mA/cm² above the band gap of 1.64 eV, of which a film 500 nm thick on a mirror, with no reflection at its front, absorbs 10.2 by direct transitions. With only the radiative loss of a perfect absorber with that gap, a film's efficiency would be 12.5%. With so indirect a gap a real film also absorbs with a phonon's help, as silicon does, and could be far more efficient.", "The remaining notes are on the crystal's structure and ground state.", "The crystal's relaxation moved far from the starting structure."]}, "run_times": {"this_property": ["HSE06 single point with band energies (20 atoms, 18 k-points, bands at 11 k-points, spin-polarised): 58 s on 16 vCPUs (AMD EPYC).", "r²SCAN+rVV10 single point with independent-particle optics (20 atoms, 90 k-points, 45-point k-mesh for the optics, 188 bands, k·p interpolation between the k-points, spin-polarised): 61 s on 16 vCPUs (AMD EPYC).", "r²SCAN+rVV10 single point with independent-particle optics (20 atoms, 90 k-points, 1 k-point for the optics, 49 empty bands, spin-polarised): 39 s on 16 vCPUs (AMD EPYC).", "Together these used 42 vCPU-minutes."]}}